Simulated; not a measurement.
{"formula": "ZnSbF7", "space_group": "Imma", "property": "electric field gradients and quadrupole couplings", "method": {"name": "r²SCAN", "program": "dft", "known_error": "In our tests on 74 crystals, 83 quadrupole couplings of various elements lay typically 10% from the measured ones, and within 25% four times in five, though small ones can be far off."}, "notes": ["The gradients are for atoms at rest. Vzz is the tensor's principal value of largest size. A coupling is the size of eQVzz/h, for the isotope's tabulated quadrupole moment Q (Stone, IAEA, INDC(NDS)-0833, 2021). A site's number counts its element's sites in the structure's order.", "Spin–orbit coupling is left out, which can move the gradients at and beside Sb. In our tests it moved some heavy elements' by next to nothing, and Bi's in Bi₂Se₃ by over half.", "The remaining notes are on the crystal's structure and ground state.", "The gap of a halide in r²SCAN is typically 25 to 35% too narrow, by our tests."], "structure": {"cell": {"a": 7.205, "b": 11.251, "c": 7.011}, "sites": [["Zn", "4c", 0.25, 0.25, 0.25], ["Sb", "4a", 0, 0, 0], ["F", "4e", 0, 0.25, 0.3286], ["F", "8h", 0, 0.0364, 0.7412], ["F", "16j", 0.1875, 0.118, 0.0432]], "relaxed_in": "r²SCAN", "starting_structure": "a guess, made by putting other elements into another crystal's structure, and relaxing or resizing it with learned potentials"}, "values": {"sites": {"Zn": {"Vzz_1e21_V_per_m2": -9.38, "asymmetry": 0.04, "isotope": "67Zn", "quadrupole_coupling_size_MHz": 27.7, "highest_NQR_line_MHz": 8.3}, "Sb": {"Vzz_1e21_V_per_m2": -13.0, "asymmetry": 0.2, "Vzz_axis": "towards a neighbouring F", "isotope": "121Sb", "quadrupole_coupling_size_MHz": 170, "highest_NQR_line_MHz": 50.7}, "F1": {"Vzz_1e21_V_per_m2": 13.2, "asymmetry": 0.17}, "F2": {"Vzz_1e21_V_per_m2": 17.5, "asymmetry": 0.01}, "F3": {"Vzz_1e21_V_per_m2": 15.8, "asymmetry": 0.13}}}, "ground_state": {"method": "r²SCAN", "program": "dft", "energy_above_hull_meV_per_atom": 3, "magnetic_order": "none"}, "notes_on_the_results": {"notes": ["By Löwdin's projections, Sb's p orbital along the axis of Vzz holds 0.48 electrons, and the two across it 0.48 each on average. These counts move charge from anions to cations, so they compare only between sites with like neighbours, and to about 0.03 electron. In our tests an imbalance of under 0.2 electron followed the gradient poorly."]}, "run_times": {"this_property": ["r²SCAN single point with electric field gradients (18 atoms, 144 k-points): 21 s on 4 vCPUs (AMD EPYC).", "r²SCAN single point (18 atoms, 144 k-points): 29 s on 4 vCPUs (AMD EPYC).", "Together these used 3.3 vCPU-minutes."]}}